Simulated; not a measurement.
{"formula": "La2ScCrSe6", "space_group": "P2_1/c", "property": "Bader charges", "method": {"name": "r²SCAN, with Bader's analysis of the density", "program": "our DFT code", "known_error": "In our tests on over 100 crystals, our DFT code's and VASP's mean charges of an element differed by 0.01 e in the median, and by about 0.3 e at most, in perchlorates, where our DFT code's match a calculation with all the electrons."}, "notes": ["A Bader charge is not an oxidation state: in a salt it's usually smaller, and in an alloy it also counts how the atoms share the space.", "Our own script averages the atoms' charges, and gives any maximum of the density on a bond between two like atoms of a non-metal or metalloid to those atoms.", "The remaining notes are on the crystal's structure and ground state.", "r²SCAN can choose the wrong magnetic order, or give one to a crystal that really has none."], "caution": "The crystal's structure or ground state is in some doubt; see the notes after the results.", "values": {"mean_charges_e": {"La": 1.88, "Sc": 1.78, "Cr": 1.3, "Se": -1.14}, "mean_basin_volumes_Å3": {"La": 21.5, "Sc": 10.7, "Cr": 10.8, "Se": 30.5}}, "structure": {"cell": {"a": 6.739, "b": 7.424, "c": 11.892, "beta": 123.77}, "sites": [["La", "4e", 0.2909, 0.101, 0.752], ["Sc", "2a", 0, 0, 0], ["Cr", "2d", 0.5, 0, 0.5], ["Se", "4e", 0.1439, 0.0222, 0.2574], ["Se", "4e", 0.2372, 0.6822, 0.0527], ["Se", "4e", 0.3813, 0.1946, 0.0535]], "relaxed_in": "r²SCAN", "starting_structure": "a calculated one from the Alexandria database"}, "ground_state": {"method": "r²SCAN", "program": "our DFT code", "energy_above_hull_meV_per_atom": 21, "magnetic_order": "ferromagnetic"}, "notes_on_the_results": {"notes": ["The remaining notes are on the crystal's structure and ground state.", "Without a U, the gap in r²SCAN of a compound with moments on an open d shell can be several times too narrow."]}, "run_times": {"this_property": ["Our DFT code, r²SCAN single point with Bader charges (20 atoms, 96 k-points, spin-polarised): 1.7 min on 16 vCPUs (AMD EPYC)."]}}